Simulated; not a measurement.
{"formula": "NiSc2N2", "space_group": "I4/mmm", "property": "orbital make-up of the electronic states", "method": {"name": "r²SCAN, with Löwdin's projections of the states", "program": "our DFT code", "known_error": "In our tests on 61 crystals, our DFT code and VASP agreed within 0.05 eV on a centre and 1 point on a share nine times in ten, but another choice of orbitals often changes a share by 10 to 60% of itself, and typically moves a centre by 0.1 eV, or by 0.3 for an early metal's d and 0.7 for a metal's p."}, "notes": ["Our DFT code projects the states on free atoms' orbitals, made orthogonal by Löwdin's method, and our own script averages over energy, so counts and shares are approximate.", "A shell's centre is the mean energy of the middle 80% of its filled states, over all its element's atoms, and its marks are the means around their 10% and 90% points. Its count includes its share of the bonds, so a formally empty shell has one too.", "What a shell has below the lowest energy that is counted, as in the 2s bands of N, O and F, is left out, so its count can be short.", "Energies are from the Fermi level, and states are counted down to −12 eV. A shell may have gaps between its marks, so its centre is a mean and needn't be a level. Weight in a distant band can pull a mark far out, and the centre too.", "Densities of states are of both spins, and are converged to about 5%, except beside narrow peaks and in dips. Those at the Fermi level are averaged over about 0.1 eV, so beside a steep edge they take in its tail.", "The rest of the states lies in shells that aren't named, such as most elements' outer s, or in no orbital, as between the atoms. Most metals' empty p shells aren't projected on, so their neighbours' counts and shares take in part of that weight.", "The d shell of Sc is wide enough to take in part of the neighbours' states, so its weight in the filled states and at the Fermi level can be too high."], "values": {"filled_shells": {"Ni 3d": {"electrons_per_atom": 8.7, "centre_eV": -1.62, "lower_mark_eV": -3.9, "upper_mark_eV": -0.6}, "Sc 3d": {"electrons_per_atom": 1.5, "centre_eV": -3.12, "lower_mark_eV": -5.3, "upper_mark_eV": -0.9}, "N 2p": {"electrons_per_atom": 4.3, "centre_eV": -3.83, "lower_mark_eV": -5.4, "upper_mark_eV": -1.7}}, "states_at_the_fermi_level_per_eV_per_atom": 0.15, "mean_states_per_eV_per_atom_in_ranges_from_the_fermi_level": {"−1.5 to 0 eV": 0.88, "−0.3 to 0 eV": 0.19, "0 to 0.3 eV": 0.15, "0 to 1.5 eV": 0.22}, "shares_at_the_fermi_level_percent": {"Ni 3d": 34, "Sc 3d": 26, "N 2p": 19, "the rest": 21}, "states_at_the_fermi_level_per_eV_per_atom_of_its_element": {"Ni 3d": 0.26, "Sc 3d": 0.099, "N 2p": 0.071}}, "structure": {"cell": {"a": 3.159, "c": 11.732}, "sites": [["Ni", "2a", 0, 0, 0], ["Sc", "4e", 0, 0, 0.3438], ["N", "4e", 0, 0, 0.1598]], "relaxed_in": "r²SCAN", "starting_structure": "a calculated one from the Alexandria database"}, "ground_state": {"method": "r²SCAN", "program": "our DFT code", "energy_above_hull_meV_per_atom": 135, "magnetic_order": "none"}, "notes_on_the_results": {"notes": ["Within 1.5 eV of the Fermi level the density of states, per eV and atom and averaged over about 0.1 eV, is highest (1.47) at −1.20 eV. It stays above half of that from −1.68 to −0.48 eV, which reaches beyond those 1.5 eV. Within 1.5 eV of the Fermi level it is lowest (0.14) at +0.10 eV."]}, "run_times": {"this_property": ["Our DFT code, r²SCAN single point with density of states (5 atoms, 12×12×12 k-mesh, 21×21×21 k-mesh for the density of states): 11 s on 16 vCPUs (AMD EPYC)."]}}